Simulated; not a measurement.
{"formula": "Rb2SmInI6", "space_group": "R3", "property": "relaxed structure and formation energy", "method": {"name": "r²SCAN+rVV10", "program": "our DFT code"}, "notes": ["A learned potential took the relaxation's first steps, and DFT finished it. No distortion of lower symmetry was looked for, except any that an order of spins or orbitals brings, so the crystal may be unstable against one.", "The hull is built from a list of measured and predicted phases of these elements, in the same method. Most of those were relaxed by a learned potential and then loosely by DFT, which in a few left the potential's cell as it was.", "A label such as Rb1 counts that element's sites, in the structure's order.", "The formation energy is relative to bcc Rb, rhombohedral Sm, fcc In and solid I₂.", "Our list of phases has no other structure of this formula, so none was compared.", "Sm is calculated as trivalent, with its 4f electrons held in the core, so their moment and levels are left out. Its PAW file is pslibrary's, regenerated with an added f projector that was set by agreement with VASP.", "Holding 4f in the core leaves false steps in formation energy from one lanthanide to the next. The energy above the hull mostly cancels these steps. A frozen 4f shell overstates the lanthanides' contraction. In our r²SCAN tests against measured cells, insulators' volumes were typically 2% too large with Pr or Nd and 1 to 2% too small with Dy to Tm, against 0.5% too large with Y, La or Lu. Sm's empty 4f level may really lie below the conduction band, and narrow the gap.", "The gap in r²SCAN+rVV10 is usually too narrow, unless a real 4f level lies inside it."], "values": {"formation_energy_eV_per_atom": -1.416, "energy_above_hull_meV_per_atom": 61, "band_gap_eV": 2.58, "gap_is_direct": false, "least_direct_gap_eV": 2.61, "density_g_per_cm3": 4.23, "volume_Å3_per_atom": 46.99, "magnetic_order_without_4f_moments": "none", "dimensions_of_bonding": 3, "is_polar": true, "nearest_neighbours_Å": {"Sm–I": 3.07, "In–I": 3.34, "Rb–I": 3.62}, "neighbours": {"Rb1": "6 I (3 at 3.62 and 3 at 3.86 Å)", "Rb2": "6 I (3 at 3.63 and 3 at 3.82 Å)", "Sm": "6 I (3 at 3.07 and 3 at 3.08 Å) [SmI₆ octahedron, angles 87 to 93°]", "In": "6 I (3 at 3.34 and 3 at 3.41 Å) [InI₆ octahedron, angles 82 to 103°]", "I1": "1 Sm at 3.07 Å, 1 In at 3.41 Å and 2 Rb at 3.63 and 3.86 Å", "I2": "1 Sm at 3.08 Å, 1 In at 3.34 Å and 2 Rb at 3.62 and 3.82 Å"}, "lowest_mixture_of_other_formulas": [{"formula": "Rb2SmI5", "space_group": "Pnma", "share_of_atoms": 0.8, "formation_energy_eV_per_atom": -1.716, "structure_is_by_analogy": true}, {"formula": "InI", "space_group": "Cmcm", "share_of_atoms": 0.2, "formation_energy_eV_per_atom": -0.522, "structure_is_from": "the Materials Project"}], "energy_above_that_mixture_meV_per_atom": 61}, "structure": {"cell": {"a": 8.905, "c": 20.527}, "sites": [["Rb", "3a", 0, 0, 0], ["Rb", "3a", 0, 0, 0.482], ["Sm", "3a", 0, 0, 0.7131], ["In", "3a", 0, 0, 0.2198], ["I", "9b", 0.0176, 0.4133, 0.461], ["I", "9b", 0.0783, 0.7083, 0.2904]], "relaxed_in": "r²SCAN+rVV10", "before_relaxation": {"source": "a calculated one from the Alexandria database", "space_group": "R3", "cell": {"a": 8.897, "c": 22.403}, "sites": [["Rb", "3a", 0, 0, 0], ["Rb", "3a", 0, 0, 0.4916], ["Sm", "3a", 0, 0, 0.7053], ["In", "3a", 0, 0, 0.2106], ["I", "9b", 0.0168, 0.4129, 0.4483], ["I", "9b", 0.0812, 0.7164, 0.2882]]}}, "notes_on_the_results": {"notes": ["Through its 6 I, Sm shares corners with 6 In. Through its 6 I, In shares corners with 6 Sm. That count leaves out Rb.", "No moments survive from a start with parallel spins.", "The band gap is indirect, from the zone-boundary point k = (0, 0, 1.5) to the zone-boundary point k = (0.5, 0, 0.5). The least direct gap lies at the zone-boundary point k = (0.5, 0, 0.5). The calculation leaves out spin–orbit coupling, which may narrow its gap. In our tests on 207 iodides, it took 0.2 eV off the gap in the median, and up to 0.5. Here k is in the reciprocal axes of the conventional cell.", "A further run with spin–orbit coupling gave no result, since in it the electrons did not reach self-consistency."], "on_the_method": {"known_error": "On compounds with a large volume per atom in our tests, it missed measured formation enthalpies by 0.06 eV per atom and volumes by 1.7% on average. Its competing phases and elements may have used any of our builds. Put on one zero, their energies agreed within 0.13 meV per atom in nine of ten, but about one magnetic run in fifty ended in another state."}}, "run_times": {"relaxation_and_ground_state": ["The learned potential PET-OMat, first guess at the structure, which DFT may not use (10 atoms): 12 s on 4 vCPUs (AMD EPYC).", "Our DFT code, r²SCAN+rVV10 single point (10 atoms, 25 k-points, spin-polarised): 54 s on 4 vCPUs (Intel Xeon).", "Our DFT code, r²SCAN+rVV10 relaxation, 3 runs (10 atoms): from 7 s (3×3×3 k-mesh, 2 steps) to 18 s (98 k-points, 2 steps) on 16 vCPUs (Intel Xeon), summing to 41 s.", "Our DFT code, r²SCAN+rVV10 single point with band energies, 2 runs (10 atoms, 3×3×3 k-mesh): 10 s (bands at 44 k-points) and 17 s (bands at 35 k-points) on 16 vCPUs (Intel Xeon)."]}}